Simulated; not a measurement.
{"formula": "BaCoGe", "space_group": "Cmme", "property": "magnetic ground state among collinear orders", "method": {"name": "r²SCAN+rVV10", "program": "dft", "known_error": "On metals of V to Ni other than oxides and halides in our tests, it told rightly whether a magnet has a net moment or is an antiferromagnet in 82 of 96, made strong magnets' net moments 14% too large on average, and gave moments to 13 of 22 that have no magnetic order. Its competing phases and elements may have used any of our builds. Put on one zero, their energies agreed within 0.13 meV per atom in nine of ten, but about one magnetic run in fifty ended in another state."}, "notes": ["The moments are spins alone, and a site's is that within a sphere whose radius is about 0.4 of its atom's shortest bond.", "r²SCAN puts the magnetic metals Cr, Fe and Co too low in energy beside many of their compounds, so one that has been made can seem unstable, most of all where that element is among its competing phases.", "Plain r²SCAN's moments in the antiferromagnetic metals that we tested were about right where the measured ones are large, but 1 to 2 μB too high where those are about 2 μB or less. Plain r²SCAN also gives moments, small or large, to many metals that have no magnetic order."], "caution": "Some of these results are doubtful; see the notes after them.", "structure": {"cell": {"a": 5.756, "b": 5.877, "c": 9.847}, "sites": [["Ba", "4g", 0, 0.25, 0.2863], ["Co", "4a", 0.25, 0, 0], ["Ge", "4g", 0, 0.25, 0.8804]], "relaxed_in": "r²SCAN+rVV10", "starting_structure": "a calculated one from the Alexandria database"}, "values": {"magnetic_order": "antiferromagnetic", "kind_of_order_is_decided_in_this_method": true, "net_moment_μB_per_formula_unit": 0.0, "site_moments_μB": {"Co": [1.44, -1.44]}, "list_of_orders": [{"order": "the ground state's order (spins opposed in none of the Co–Co pairs at 2.88 Å, all at 2.94 Å and none at 9.85 Å)", "energy_meV_per_magnetic_atom": -114}, {"order": "spins opposed in all of the Co–Co pairs at 2.88 Å, none at 2.94 Å and all at 9.85 Å", "energy_meV_per_magnetic_atom": -106}, {"order": "spins opposed in none of the Co–Co pairs at 2.88 Å, all at 2.94 Å and all at 9.85 Å", "energy_meV_per_magnetic_atom": -105}, {"order": "spins opposed in all of the Co–Co pairs at 2.88 Å, all at 2.94 Å and none at 9.85 Å", "energy_meV_per_magnetic_atom": -44}, {"order": "parallel spins (1.0 μB on Co)", "energy_meV_per_magnetic_atom": 0}]}, "ground_state": {"method": "r²SCAN+rVV10", "program": "dft", "energy_above_hull_meV_per_atom": 138}, "notes_on_the_results": {"notes": ["By their coarse meshes of k-points, the list's energies can be several meV off.", "The crystal's relaxation began in space group Cmcm with 6 atoms in the primitive cell, and didn't keep that symmetry.", "Spins are parallel out to 2.88 Å, and opposed in all of the Co–Co pairs at 2.94 Å and in all at 4.11 Å. The spins form alternating (010) layers, 2.9 Å apart.", "This is the lowest state found from 23 collinear starts. The list's distances and energies, per Co, are from rougher runs with fewer k-points, on one structure close to the final one. With the two compared states relaxed and with the full k-points, this state lies 55 meV per Co below parallel spins. In the list, the lowest state with parallel spins has a net 1.1 μB per formula unit, and the compared run has 0.4. The list leaves out further states, from −22 up.", "Parallel spins gain 25 meV per Co by a distortion that changes the crystal's symmetry, to which an opposed order led, and the comparison allows for that."]}}